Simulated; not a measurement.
{"formula": "Rb2Rh(IO3)6", "space_group": "R-3", "property": "band gap", "method": {"name": "HSE06, without phonons or spin–orbit coupling", "program": "dft", "known_error": "In our one test on a magnet of a 4d or 5d metal HSE06's gap was about 2 eV wider than the measured one, and in 44 magnetic insulators of 3d metals it missed by 0.7 eV on average."}, "notes": ["Whether the gap is direct is judged in the zone of the magnetic cell, which is twice as large as the crystal's primitive cell and folds its bands.", "Spin–orbit coupling, which is left out, may change this gap.", "An atomic sphere holds only a third to three quarters of a 4d or 5d ion's spin.", "The remaining notes are on the crystal's structure and ground state.", "The magnetic orders were compared without spin–orbit coupling, which is strong on Rh, and can change which is lowest.", "r²SCAN can choose the wrong magnetic order, or give one to a crystal that really has none."], "caution": "The crystal's structure or ground state is in some doubt; see the notes after the results.", "values": {"band_gap_eV": 1.73, "gap_type": "direct", "least_direct_gap_eV": 1.73, "band_gap_with_spin_orbit_eV": null, "sizes_of_the_largest_moments_within_atomic_spheres_μB": {"Rh": 0.59}}, "structure": {"cell": {"a": 11.422, "c": 11.476}, "sites": [["Rb", "6c", 0, 0, 0.3317], ["Rh", "3a", 0, 0, 0], ["I", "18f", 0.023, 0.414, 0.7743], ["O", "18f", 0.0483, 0.5713, 0.3616], ["O", "18f", 0.0625, 0.5352, 0.1231], ["O", "18f", 0.0872, 0.1605, 0.103]], "relaxed_in": "r²SCAN", "starting_structure": "a guess, made by putting other elements into another crystal's structure, and relaxing or resizing it with learned potentials"}, "ground_state": {"method": "r²SCAN", "program": "dft", "energy_above_hull_meV_per_atom": 0, "band_gap_eV": 0.47, "band_gap_with_spin_orbit_eV": 0.43, "magnetic_order": "antiferromagnetic"}, "notes_on_the_results": {"notes": ["HSE06 with spin–orbit coupling isn't set up here for magnets. The change that the coupling makes in r²SCAN would leave a gap of 1.69 eV, but what it does to this partly filled shell there needn't hold in HSE06.", "The remaining notes are on the crystal's structure and ground state.", "The spins lie 7.6 Å or more apart and hardly couple, so they would be paramagnetic at all but the lowest temperatures.", "The ground state's band edges weren't searched for again with spin–orbit coupling, so its gap with that may be too wide."]}, "run_times": {"this_property": ["HSE06 single point (54 atoms, 2×2×2 k-mesh, spin-polarised): 38 s on 32 vCPUs (Intel Xeon)."]}}